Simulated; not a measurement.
{"formula": "CsTmCdTe3", "space_group": "Cmcm", "property": "surface energy and band edges", "of": {"face": "(0 2 1)", "terminations": ["Cs, with half a plane of Te at 0.33 Å and Tm at 1.71 Å beneath it as cut", "Cd, with half a plane of Te at 0.30 Å and Te at 1.44 Å beneath it as cut"]}, "method": {"name": "r²SCAN+rVV10 on a slab", "program": "our DFT code"}, "notes": ["The cut isn't flat, but goes round some atoms.", "The cut breaks 10.9 Cs–Te (3.82 to 4.02 Å), 1.6 Cd–Te (2.78 Å) and 1.6 Tm–Te (3.11 Å) bonds per nm², for the two new faces together.", "The slab's two sides differ, so its energy and stress are their means, and any pair of numbers is in the order of the terminations.", "The slab is bare and stoichiometric. A learned potential (PET-OMat) chose its cut.", "The values leave out spin–orbit coupling.", "The remaining notes are on the crystal's structure and ground state.", "Tm is calculated as trivalent, with its 4f electrons held in the core, so their moment and levels are left out. Its PAW file is pslibrary's, regenerated with an added f projector that was set by agreement with VASP.", "Tm's empty 4f level may really lie below the conduction band, and narrow the gap.", "The gap in r²SCAN+rVV10 is typically 20 to 30% too narrow, by our tests.", "With spin–orbit coupling a gap in r²SCAN+rVV10 is usually too narrow, so it needn't be nearer the real one than the gap without.", "The ground state's values with spin–orbit coupling are our DFT code's without it, plus the changes that VASP finds in r²SCAN, since our DFT code can't add it with our PAW files that hold 4f electrons in the core."], "caution": "Some of these results are doubtful; see the notes after them.", "structure": {"cell": {"a": 4.453, "b": 16.736, "c": 11.683}, "sites": [["Cs", "4c", 0, 0.2509, 0.25], ["Tm", "4a", 0, 0, 0], ["Cd", "4c", 0, 0.5418, 0.25], ["Te", "4c", 0, 0.9363, 0.25], ["Te", "8f", 0, 0.3766, 0.5427]], "relaxed_in": "r²SCAN+rVV10", "starting_structure": "a measured one from the Crystallography Open Database", "slab": {"atoms": 36, "thickness_A": 20.4, "surface_cell": {"a": 4.45, "b": 14.54, "gamma": 81.2}}}, "values": {"mean_surface_energy_J_per_m2": null, "ionisation_energy_eV": null, "electron_affinity_eV": null}, "ground_state": {"method": "r²SCAN+rVV10", "program": "our DFT code", "energy_above_hull_meV_per_atom": 0, "magnetic_order_without_4f_moments": "none"}, "notes_on_the_results": {"notes": ["As cut, the slab seems to have an electric field inside, from a polar cut or from charge that passes between its sides, and it wasn't relaxed. Another termination of this face needn't have one. Such a field tilts a slab's levels, and makes its energy depend on its thickness. So its figures are unreliable, and none is given as a value.", "The remaining notes are on the crystal's structure and ground state.", "The ground state's band edges weren't searched for again with spin–orbit coupling, so its gap with that may be too wide."], "on_the_method": {"known_error": "None applies, since it gives no value."}}, "run_times": {"this_property": ["The learned potential PET-OMat, first guess at the structure, which DFT may not use (12 atoms): 10 s on 4 vCPUs (AMD EPYC).", "The learned potential PET-OMat, screening and relaxations of candidate slabs, 3 runs (at most 128 atoms): from 82 s (1 face) to 4.1 min (15 faces) on 16 vCPUs, summing to 7.1 min.", "Our DFT code, r²SCAN+rVV10 relaxation in a fixed cell (48 atoms, 4 k-points, cell with vacuum, 6 steps): 2.2 min on 16 vCPUs (Intel Xeon).", "Our DFT code, r²SCAN+rVV10 single point (48 atoms, 6 k-points, cell with vacuum): 68 s on 16 vCPUs (Intel Xeon).", "Our DFT code, r²SCAN+rVV10 single point (24 atoms, 18 k-points): 21 s on 4 vCPUs (Intel Xeon 6975P-C).", "Our DFT code, r²SCAN+rVV10 relaxation in a fixed cell, 5 runs (4 k-points, cell with vacuum): from 51 s (36 atoms, 7 steps) to 1.7 min (72 atoms, 5 steps) on 16 vCPUs (AMD EPYC), summing to 6.2 min.", "Our DFT code, r²SCAN+rVV10 single point, 12 runs: from 12 s (24 atoms, 24 k-points) to 3.3 min (36 atoms, 52 k-points, cell with vacuum) on 16 vCPUs (AMD EPYC), summing to 11 min.", "Our DFT code, r²SCAN+rVV10 single point, 2 runs (12 atoms): 19 s (30 k-points) and 19 s (40 k-points) on 4 vCPUs (AMD EPYC).", "Our DFT code, r²SCAN+rVV10 single point with band energies, 3 runs (cell with vacuum): from 1.9 min (60 atoms, 5 k-points, bands at 15 k-points) to 3.4 min (72 atoms, 6 k-points, bands at 17 k-points) on 16 vCPUs (AMD EPYC), summing to 8.3 min.", "Our DFT code, r²SCAN+rVV10 single point with band energies, 2 runs (12 atoms, bands at 1 k-point): 13 s (20 k-points) and 16 s (24 k-points) on 4 vCPUs (AMD EPYC).", "Our DFT code, HSE06 single point with band energies (12 atoms, 24 k-points, bands at 1 k-point): 2.4 min on 16 vCPUs (AMD EPYC).", "Our DFT code, HSE06 single point, 3 runs (cell with vacuum): from 15 min (36 atoms, 3 k-points) to 80 min (48 atoms, 2 k-points) on 32 vCPUs (AMD EPYC), summing to 2.5 h.", "Together these used 89 vCPU-hours.", "These runs were for 4 cuts of its faces together."]}}